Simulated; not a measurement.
{"formula": "CaMgSiO4", "space_group": "Pnma", "property": "band gap under pressure", "method": {"name": "r²SCAN, from cells of slightly less and more volume with the shape and atoms relaxed, at 0 K", "program": "dft", "known_error": "In our tests of r²SCAN on nine mostly stiff crystals without moments, the gap's dE/d ln V was on average 1.0 eV from the measured one and its dE/dP 7 meV per GPa, though a soft crystal's error per GPa can be many times that."}, "notes": ["The remaining notes are on the crystal's structure and ground state.", "The gap in r²SCAN is typically 20 to 30% too narrow, by our tests."], "caution": "The crystal's structure or ground state is in some doubt; see the notes after the results.", "values": {"gap_slope_with_pressure_meV_per_GPa": 51.5, "gap_slope_with_log_volume_eV": -5.65, "least_direct_gap_slope_with_log_volume_eV": -5.65, "hydrostatic_bulk_modulus_GPa": 110}, "measured": ["Measured: bulk modulus 113 GPa (olivine, single crystal, 300 K, isothermal, K' fixed at 4, natural sample with minor Fe, high-pressure X-ray diffraction).", "Measured: bulk modulus 113 GPa (monticellite, 300 K)."], "structure": {"cell": {"a": 11.091, "b": 6.366, "c": 4.815}, "sites": [["Ca", "4c", 0.2236, 0.25, 0.4777], ["Mg", "4a", 0, 0, 0], ["Si", "4c", 0.4194, 0.25, 0.911], ["O", "4c", 0.0518, 0.25, 0.7476], ["O", "4c", 0.4232, 0.25, 0.2469], ["O", "8d", 0.1469, 0.5448, 0.2723]], "relaxed_in": "r²SCAN", "starting_structure": "a measured one from the Crystallography Open Database"}, "ground_state": {"method": "r²SCAN", "program": "dft", "energy_above_hull_meV_per_atom": 0, "band_gap_eV": 5.46, "magnetic_order": "none"}, "notes_on_the_results": {"notes": ["With 2% less and more volume (steps of 0.02 in ln V), and the shape and atoms relaxed, the pressure changes by +2.30 and −2.09 GPa, which is a bulk modulus of 110 GPa. Each 1% of volume changes a by 0.45%, b by 0.29% and c by 0.26%.", "The r²SCAN gap changes by +114 meV when squeezed and by −112 meV when stretched, so dE/d ln V is −5.65 eV and dE/dP is 51.5 meV per GPa.", "The gap stays direct, so the least direct gap has nearly the same slope.", "The remaining notes are on the crystal's structure and ground state.", "Learned potentials relaxed some other structures of this formula and put them higher, and DFT didn't calculate them, so one may still be lower."]}, "run_times": {"this_property": ["r²SCAN relaxation in a fixed cell, 6 runs (28 atoms, 120 k-points): from 11 s (2 steps) to 25 s (5 steps) on 16 vCPUs (AMD EPYC), summing to 1.8 min.", "r²SCAN single point with band energies, 3 runs (28 atoms, bands at 39 k-points): from 9 s (36 k-points) to 10 s (24 k-points) on 16 vCPUs (AMD EPYC), summing to 28 s.", "Together these used 36 vCPU-minutes."]}}